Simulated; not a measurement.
{"formula": "SrFeF6", "space_group": "P-1", "property": "electric field gradients and quadrupole couplings", "method": {"name": "r²SCAN+U (U = 2.5 eV on Fe)", "program": "dft", "known_error": "In our tests on 74 crystals, none a known magnet or with a U, 83 quadrupole couplings lay typically 10% from the measured ones, but small ones can be far off, and in four salts with nearly degenerate d orbitals Fe's Mössbauer splittings were mostly 1.6 to 3 times too large."}, "notes": ["The gradients are for atoms at rest. Vzz is the tensor's principal value of largest size. A coupling is the size of eQVzz/h, for the isotope's tabulated quadrupole moment Q (Stone, IAEA, INDC(NDS)-0833, 2021). A site's number counts its element's sites in the structure's order.", "The gradients are those of the magnetic state, whose order, uneven filling of the orbitals or slight distortion can give a site a gradient or an asymmetry that the structure's symmetry forbids. Where it makes a site's atoms differ, the largest is given. An NQR line leaves out the hyperfine field of that order, which would split it.", "The remaining notes are on the crystal's structure and ground state.", "In our tests on five chlorides and bromides, the gap in r²SCAN with a U was up to 1.5 eV too narrow. We have tested no fluoride, whose gap may be several eV too narrow.", "r²SCAN+U can choose the wrong magnetic order, or give one to a crystal that really has none."], "caution": "Some of these results are doubtful; see the notes after them.", "values": {"sites": {"Sr": {"Vzz_1e21_V_per_m2": -5.31, "asymmetry": 0.35, "Vzz_axis": "at 21° to its shortest bond (to F)", "isotope": "87Sr", "quadrupole_coupling_size_MHz": 39.2, "highest_NQR_line_MHz": 6.46}, "Fe": {"Vzz_1e21_V_per_m2": 6.57, "asymmetry": 0.81}, "F1": {"Vzz_1e21_V_per_m2": 13.0, "asymmetry": 0.28}, "F2": {"Vzz_1e21_V_per_m2": 17.3, "asymmetry": 0.21}, "F3": {"Vzz_1e21_V_per_m2": 8.53, "asymmetry": 0.44}}}, "structure": {"cell": {"a": 4.496, "b": 4.64, "c": 5.033, "alpha": 98.95, "beta": 100.94, "gamma": 96.53}, "sites": [["Sr", "1a", 0, 0, 0], ["Fe", "1h", 0.5, 0.5, 0.5], ["F", "2i", 0.1837, 0.5812, 0.2473], ["F", "2i", 0.2516, 0.1957, 0.5422], ["F", "2i", 0.4163, 0.7575, 0.8063]], "relaxed_in": "r²SCAN+U (U = 2.5 eV on Fe)", "starting_structure": "a guess, made by putting other elements into a structure that a learned potential had relaxed, and scaling its cell"}, "ground_state": {"method": "r²SCAN+U", "program": "dft", "energy_above_hull_meV_per_atom": 0, "magnetic_order": "ferromagnetic", "kind_of_order_is_decided_in_this_method": false}, "notes_on_the_results": {"notes": ["Where the asymmetry is near 1, Vzz's sign and axis say little.", "The remaining notes are on the crystal's structure and ground state.", "The crystal's relaxation began in space group R-3 with 8 atoms in the primitive cell, and didn't keep that symmetry.", "The magnetic order is undecided, since the lowest states are too close to rank with confidence.", "The electrons with a U may settle in several states, and this is the lowest that a search found in this cell."]}, "run_times": {"this_property": ["r²SCAN+U single point with electric field gradients (8 atoms, 384 k-points, spin-polarised): 24 s on 16 vCPUs (AMD EPYC)."]}}